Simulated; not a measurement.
{"formula": "AgIO4", "space_group": "I4_1/a", "property": "orbital make-up of the electronic states", "method": {"name": "r²SCAN, with Löwdin's projections of the states", "program": "our DFT code", "known_error": "In our tests on 61 crystals, our DFT code and VASP agreed within 0.05 eV on a centre and 1 point on a share nine times in ten, but another choice of orbitals often changes a share by 10 to 60% of itself, and typically moves a centre by 0.1 eV, or by 0.3 for an early metal's d and 0.7 for a metal's p."}, "notes": ["Our DFT code projects the states on free atoms' orbitals, made orthogonal by Löwdin's method, and our own script averages over energy, so counts and shares are approximate.", "A shell's centre is the mean energy of the middle 80% of its filled states, over all its element's atoms, and its marks are the means around their 10% and 90% points. Its count includes its share of the bonds, so a formally empty shell has one too.", "What a shell has below the lowest energy that is counted, as in the 2s bands of N, O and F, is left out, so its count can be short.", "Energies are from the valence-band top, and states are counted down to −12 eV. A shell may have gaps between its marks, so its centre is a mean and needn't be a level. Weight in a distant band can pull a mark far out, and the centre too.", "The shares of the highest filled and the lowest empty state are means over any states that are degenerate with them. Those within 0.3 eV can differ, since a flatter band nearby can outweigh that state.", "These states are calculated without spin–orbit coupling, which would split I 5p.", "The remaining notes are on the crystal's structure and ground state.", "A real form can lie above another if it is made at high pressure or temperature. DFT can also misrank two forms, as r²SCAN puts rutile above anatase, and hcp Co above bcc.", "r²SCAN puts Cu's and Ag's filled d levels too high, so such a compound's gap is typically 0.8 to 1.5 eV too narrow, and can close."], "caution": "Some of these results are doubtful; see the notes after them.", "structure": {"origin_choice": 2, "cell": {"a": 5.359, "c": 11.878}, "sites": [["Ag", "4a", 0, 0.25, 0.125], ["I", "4b", 0, 0.25, 0.625], ["O", "16f", 0.1499, 0.0125, 0.7071]], "relaxed_in": "r²SCAN", "starting_structure": "a calculated one from the Materials Project"}, "values": {"filled_shells": {"Ag 4d": {"electrons_per_atom": 9.9, "centre_eV": -0.84, "lower_mark_eV": -2.7, "upper_mark_eV": -0.2}, "I 5p": {"electrons_per_atom": 1.6, "centre_eV": -6.35, "lower_mark_eV": -6.9, "upper_mark_eV": -3.9}, "O 2p": {"electrons_per_atom": 4.9, "centre_eV": -3.32, "lower_mark_eV": -6.6, "upper_mark_eV": -1.3}}, "shares_within_0.3_eV_of_the_valence_band_top_percent": {"Ag 4d": 70, "O 2p": 27, "I 5p": 1, "the rest": 2}, "shares_within_0.3_eV_of_the_conduction_band_bottom_percent": {"O 2p": 38, "Ag 4d": 2, "the rest": 60}, "shares_of_the_highest_filled_state_percent": {"Ag 4d": 68, "O 2p": 30, "the rest": 1}, "shares_of_the_lowest_empty_state_percent": {"O 2p": 34, "Ag 4d": 2, "the rest": 64}}, "ground_state": {"method": "r²SCAN", "program": "our DFT code", "energy_above_hull_meV_per_atom": 147, "magnetic_order": "none"}, "notes_on_the_results": {"notes": ["The rest of the states lies in shells that aren't named, such as most elements' outer s, or in no orbital, as between the atoms. At the conduction-band bottom it is so large that the named shells are a poor description. Most metals' empty p shells aren't projected on, so their neighbours' counts and shares take in part of that weight.", "The remaining notes are on the crystal's structure and ground state.", "Another structure of this formula, one built by analogy with a form of CuIO₄, in space group Pnma, lies 28 meV per atom below the crystal."]}, "run_times": {"this_property": ["Our DFT code, r²SCAN single point with density of states (12 atoms, 6×6×6 k-mesh, 12×12×12 k-mesh for the density of states): 16 s on 16 vCPUs (AMD EPYC)."]}}